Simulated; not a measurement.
{"formula": "K2NaAgF4", "space_group": "P2/m", "property": "effective masses", "method": {"name": "r²SCAN without spin–orbit coupling or phonons, as the bare bands' conductivity masses, averaged over each edge's carriers at 300 K", "program": "The DFT code and BoltzTraP2 26.3.1", "known_error": "We have no test on bands as narrow as its holes', whose masses depend strongly on the functional, and whose real carriers often hop as small polarons, while in our tests the electrons' masses of 12 semiconductors were 8% off HSE06's."}, "notes": ["A carrier's mass is the harmonic mean over directions.", "The distance to the next band is the least at one k-point, among the states within 0.1 eV of the edge.", "Values are capped at 50 mₑ. A heavier mass is only rough, and the interpolation's noise can make it far too light.", "Coordinates of k are in the reciprocal axes of the conventional cell.", "The remaining notes are on the crystal's structure and ground state.", "r²SCAN puts Cu's and Ag's filled d levels too high, so such a compound's gap is typically 1 to 2 eV too narrow, and can close."], "structure": {"cell": {"a": 6.116, "b": 3.564, "c": 6.205, "beta": 109.18}, "sites": [["K", "1a", 0, 0, 0], ["K", "1f", 0, 0.5, 0.5], ["Na", "1e", 0.5, 0.5, 0], ["Ag", "1g", 0.5, 0, 0.5], ["F", "2m", 0.2786, 0, 0.768], ["F", "2n", 0.2735, 0.5, 0.2443]], "relaxed_in": "r²SCAN", "starting_structure": "a calculated one from the Alexandria database"}, "values": {"electron_mass_mₑ": 0.62, "electron_masses_by_direction_mₑ": {"along b": 0.58, "at 12° from c": 0.63, "at 12° from the normal to the bc plane": 0.64}, "electron_density_of_states_mass_mₑ": 0.61, "effective_density_of_conduction_states_at_300_K_per_cm3": 1.2e+19, "conduction_bottom_at": "Γ", "distance_to_the_next_conduction_band_eV": 3.77, "hole_mass_mₑ": 15, "hole_masses_by_direction_mₑ": {"at 4° from [10−1]": 8.6, "along b": 16, "at 5° from [101]": "over 50"}, "hole_density_of_states_mass_mₑ": 17, "effective_density_of_valence_states_at_300_K_per_cm3": 1.7e+21, "valence_top_at": "zone-boundary point k = (0, 0.5, 0.5)", "distance_to_the_next_valence_band_eV": 0.0}, "ground_state": {"method": "r²SCAN", "program": "dft", "energy_above_hull_meV_per_atom": 41, "magnetic_order": "none"}, "notes_on_the_results": {"notes": ["Holes, whose edge lies at the zone-boundary point k = (0, 0.5, 0.5): 8.63 mₑ at 4° from [10−1], 15.6 along b and 50 at 5° from [101], with a harmonic mean of 15.0. Their density-of-states mass, with all bands and valleys, is 16.8 mₑ. At the edge's own wavevector, the next band lies 0.13 eV lower. Among the states within 0.1 eV of the edge, that vertical distance falls to zero."]}, "run_times": {"this_property": ["r²SCAN single point with band energies, 2 runs (8 atoms, 80 k-points): 11 s (bands at 154 k-points) and 14 s (bands at 113 k-points) on 4 vCPUs (Intel Xeon).", "r²SCAN single point with band energies, 3 runs (8 atoms, 80 k-points): from 6 s to 9 s (both of those: bands at 320 k-points) on 16 vCPUs (Intel Xeon), summing to 22 s.", "BoltzTraP2, band interpolation and Boltzmann transport (8 atoms, 3 bands, 521 irreducible k-points): 6 s on 4 vCPUs (AMD EPYC).", "Together these used 7.9 vCPU-minutes."]}}